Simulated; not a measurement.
{"formula": "La4Ag3Si", "space_group": "P4/mmm", "property": "relaxed structure and formation energy", "method": {"name": "r²SCAN", "program": "dft", "known_error": "On alloys and other crystals with few anions or none in our tests, it missed measured formation enthalpies by 0.05 eV per atom and volumes by 1.5% on average. Its competing phases and elements may have used any of our builds. Put on one zero, their energies agreed within 0.13 meV per atom in nine of ten, but about one magnetic run in fifty ended in another state."}, "notes": ["A learned potential took the relaxation's first steps, and DFT finished it. No distortion of lower symmetry was looked for, except any that an order of spins or orbitals brings, so the crystal may be unstable against one.", "The hull is built from a list of measured and predicted phases of these elements, in the same method. Most of those were relaxed by a learned potential and then loosely by DFT, which in a few left the potential's cell as it was.", "In our tests the cohesive energies of 22 transition metals missed by 0.4 eV per atom on average, and a compound carries its elements' errors in proportion.", "The states at the Fermi level are averaged over about 0.1 eV.", "A label such as La1 counts that element's sites, in the structure's order.", "The formation energy is relative to double hcp La, fcc Ag and diamond Si.", "Our list of phases has no other structure of this formula, so none was compared."], "caution": "Some of these results are doubtful; see the notes after them.", "structure": {"cell": {"a": 3.845, "c": 14.762}, "sites": [["La", "2g", 0, 0, 0.1296], ["La", "2g", 0, 0, 0.3909], ["Ag", "1c", 0.5, 0.5, 0], ["Ag", "2h", 0.5, 0.5, 0.2522], ["Si", "1d", 0.5, 0.5, 0.5]], "relaxed_in": "r²SCAN", "before_relaxation": {"source": "a calculated one from the Alexandria database", "space_group": "P4/mmm", "cell": {"a": 3.882, "c": 14.471}, "sites": [["La", "2g", 0, 0, 0.1294], ["La", "2g", 0, 0, 0.3914], ["Ag", "1c", 0.5, 0.5, 0], ["Ag", "2h", 0.5, 0.5, 0.2551], ["Si", "1d", 0.5, 0.5, 0.5]]}}, "values": {"formation_energy_eV_per_atom": -0.353, "energy_above_hull_meV_per_atom": 63, "cohesive_energy_eV_per_atom": 3.98, "band_gap_eV": 0.0, "states_at_fermi_level_per_eV_per_atom": 0.76, "unenhanced_sommerfeld_coefficient_mJ_per_K2_per_mol_of_atoms": 1.8, "density_g_per_cm3": 6.9, "volume_Å3_per_atom": 27.28, "magnetic_order": "ferromagnetic", "kind_of_order_is_decided_in_this_method": false, "net_moment_μB_per_formula_unit": 0.43, "dimensions_of_bonding": 3, "is_polar": false, "nearest_neighbours_Å": {"La–Si": 3.16, "La–Ag": 3.27}, "neighbours": {"La1": "8 Ag (4 at 3.27 and 4 at 3.32 Å) and 6 La (1 at 3.83, 4 at 3.84 and 1 at 3.86 Å)", "La2": "4 Si at 3.16 Å, 6 La (1 at 3.22, 4 at 3.84 and 1 at 3.86 Å) and 4 Ag at 3.40 Å", "Ag1": "8 La at 3.32 Å and 2 Ag at 3.72 Å", "Ag2": "8 La (4 at 3.27 and 4 at 3.40 Å), 1 Si at 3.66 Å and 1 Ag at 3.72 Å", "Si": "8 La at 3.16 Å [cube]"}, "shortest_distances_of_other_pairs_Å": {"Si–Si": 3.84}, "lowest_mixture_of_other_formulas": [{"formula": "LaAg", "space_group": "Pnma", "share_of_atoms": 0.583, "formation_energy_eV_per_atom": -0.268, "structure_is_by_analogy": true}, {"formula": "La4Si3", "space_group": "I-43d", "share_of_atoms": 0.292, "formation_energy_eV_per_atom": -0.762, "structure_is_by_analogy": true}, {"formula": "LaAg2", "space_group": "Imma", "share_of_atoms": 0.125, "formation_energy_eV_per_atom": -0.3, "structure_is_from": "the Materials Project"}], "energy_above_that_mixture_meV_per_atom": 63}, "notes_on_the_results": {"notes": ["The magnetic order is undecided, since the lowest states are too close to rank with confidence. DFT often gives a metal weak moments that the real one lacks, so this one's may not be real."]}, "run_times": {"relaxation_and_ground_state": ["The learned potential PET-MAD, first guess at the structure, which DFT may not use (8 atoms): 12 s on 4 vCPUs (Intel Xeon).", "r²SCAN single point, 10 runs: from 11 s (8 atoms, 243 k-points, light settings) to 50 s (8 atoms, 243 k-points, spin-polarised, light settings) on 4 vCPUs, summing to 4.5 min.", "r²SCAN single point, 3 runs (16 atoms, spin-polarised, light settings): from 15 s (100 k-points) to 27 s (128 k-points) on 16 vCPUs (AMD EPYC), summing to 63 s.", "r²SCAN relaxation (8 atoms, 196 k-points, spin-polarised, 4 steps): 13 s on 16 vCPUs (AMD EPYC).", "r²SCAN single point with band energies (8 atoms, 392 k-points, bands at 123 k-points, spin-polarised): 20 s on 16 vCPUs (AMD EPYC).", "Together these used 44 vCPU-minutes."]}}